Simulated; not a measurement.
{"formula": "C10H14Cl2N2O2Pd", "space_group": "P-1", "property": "Bader charges", "method": {"name": "r²SCAN+rVV10, with Bader's analysis of the density", "program": "our DFT code", "known_error": "In our tests on over 100 crystals, our DFT code's and VASP's mean charges of an element differed by 0.01 e in the median, and by about 0.3 e at most, in perchlorates, where our DFT code's match a calculation with all the electrons."}, "notes": ["Sites are numbered by element in the order of the structure's list, and are given only where an element's atoms differ by 0.05 e or more.", "A Bader charge is not an oxidation state: in a salt it's usually smaller, and in an alloy it also counts how the atoms share the space.", "Our own script averages the atoms' charges, and gives any maximum of the density on a bond between two like atoms of a non-metal or metalloid to those atoms.", "The remaining notes are on the crystal's structure and ground state.", "In a crystal of molecules, the gap in r²SCAN+rVV10 was typically 35 to 45% narrower than by G₀W₀ in our tests."], "structure": {"cell": {"a": 5.92, "b": 6.978, "c": 8.735, "alpha": 103.08, "beta": 109.35, "gamma": 103.72}, "sites": [["N", "2i", 0.0709, 0.1387, 0.8369], ["H", "2i", 0.1617, 0.7373, 0.6427], ["H", "2i", 0.3018, 0.6309, 0.5087], ["H", "2i", 0.3367, 0.3509, 0.615], ["H", "2i", 0.3212, 0.6227, 0.0633], ["H", "2i", 0.411, 0.9028, 0.6109], ["H", "2i", 0.4573, 0.7157, 0.9284], ["H", "2i", 0.4196, 0.8917, 0.0909], ["Pd", "1a", 0, 0, 0], ["C", "2i", 0.0489, 0.7798, 0.4008], ["C", "2i", 0.2096, 0.2779, 0.6655], ["C", "2i", 0.2418, 0.7628, 0.5501], ["C", "2i", 0.2782, 0.2245, 0.8171], ["C", "2i", 0.4657, 0.7488, 0.0587], ["O", "2i", 0.1372, 0.8659, 0.2992], ["Cl", "2i", 0.1788, 0.3208, 0.2163]], "relaxed_in": "r²SCAN+rVV10", "starting_structure": "a measured one from the Crystallography Open Database"}, "values": {"mean_charges_e": {"N": -0.62, "H": 0.08, "Pd": 0.78, "C": 0.2, "O": -0.76, "Cl": -0.55}, "charges_of_unlike_sites_e": {"H1": 0.08, "H2": 0.07, "H3": 0.12, "H4": 0.08, "H5": 0.07, "H6": 0.07, "H7": 0.05, "C1": 0.44, "C2": 0.04, "C3": -0.01, "C4": 0.54, "C5": -0.02}, "mean_basin_volumes_Å3": {"N": 10.7, "H": 6.1, "Pd": 17.9, "C": 9.7, "O": 13.5, "Cl": 31.2}}, "ground_state": {"method": "r²SCAN+rVV10", "program": "our DFT code", "energy_above_hull_meV_per_atom": 288, "magnetic_order": "none"}, "notes_on_the_results": {"notes": ["The remaining notes are on the crystal's structure and ground state.", "Its volume ends 8% smaller and its cell's b ends 7% shorter than in the measured structure from which it began. The calculation leaves out thermal and zero-point expansion."]}, "run_times": {"this_property": ["Our DFT code, r²SCAN+rVV10 single point with Bader charges (31 atoms, 144 k-points): 18 s on 16 vCPUs (AMD EPYC)."]}}